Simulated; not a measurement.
{"formula": "Pb2CuO2IBr", "space_group": "Cm", "property": "band gap", "method": {"name": "HSE06, without phonons or spin–orbit coupling", "program": "dft", "known_error": "In our tests on nine magnetic oxides of copper, HSE06's gap was always wider than the measured one, by 1.4 eV on average."}, "notes": ["Whether the gap is direct is judged in the zone of the magnetic cell, which is twice as large as the crystal's primitive cell and folds its bands.", "Spin–orbit coupling, which is left out, may narrow this gap.", "In our tests on 186 insulators with lead, it took 0.3 eV off the gap in the median, and up to 1.4.", "HSE06 with spin–orbit coupling isn't set up here for magnets.", "The remaining notes are on the crystal's structure and ground state.", "r²SCAN binds monovalent Cu in oxides too weakly against divalent Cu and the metal, by about 0.1 eV for each Cu atom in our test against measurement. So it makes Cu₂O unstable against CuO and Cu, though the real one is stable. r²SCAN binds monovalent Cu in halides too weakly against divalent Cu and the metal, by 0.3 to 0.5 eV for each Cu atom in our tests against measurement. So it makes the real CuCl, CuBr and CuI unstable, and halides with less Cu too stable.", "The ground state's two gaps alone don't show whether spin–orbit coupling has inverted the bands.", "r²SCAN+rVV10 can choose the wrong magnetic order, or give one to a crystal that really has none."], "caution": "The crystal's structure or ground state is in some doubt; see the notes after the results.", "values": {"band_gap_eV": 1.47, "gap_type": "indirect", "least_direct_gap_eV": 1.84, "band_gap_with_spin_orbit_eV": null, "sizes_of_the_largest_moments_within_atomic_spheres_μB": {"Cu": 0.65}}, "structure": {"cell": {"a": 11.743, "b": 3.9, "c": 7.964, "beta": 122.03}, "sites": [["Pb", "2a", 0, 0, 0], ["Pb", "2a", 0.3867, 0, 0.5522], ["Cu", "2a", 0.1922, 0, 0.7701], ["O", "2a", 0.0153, 0, 0.7169], ["O", "2a", 0.3713, 0, 0.8322], ["I", "2a", 0.7632, 0, 0.0932], ["Br", "2a", 0.6312, 0, 0.4853]], "relaxed_in": "r²SCAN+rVV10", "starting_structure": "a calculated one from the Open Quantum Materials Database"}, "ground_state": {"method": "r²SCAN+rVV10", "program": "dft", "energy_above_hull_meV_per_atom": 43, "band_gap_eV": 0.32, "band_gap_with_spin_orbit_eV": 0.2, "magnetic_order": "antiferromagnetic"}, "notes_on_the_results": {"notes": ["The remaining notes are on the crystal's structure and ground state.", "In its magnetic order, a distortion strains the crystal by up to 1.8% and shifts atoms by up to 0.08 Å, which is averaged out in the structure that is given."]}, "run_times": {"this_property": ["HSE06 single point with band energies (14 atoms, 36 k-points, bands at 10 k-points, spin-polarised): 2.1 min on 16 vCPUs (Intel Xeon)."]}}